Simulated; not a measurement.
{"formula": "PtGe", "space_group": "Pnma", "property": "barrier to an atom's migration", "of": {"atom": "Ge", "mechanism": "interstitial", "path": "the easiest that leads in all three directions"}, "method": {"name": "r²SCAN in a supercell, on paths from nudged elastic bands in the learned potential PET-MAD", "program": "The DFT code, with UPET 0.3.1 and ASE 3.30 for the paths", "known_error": ""}, "notes": ["The barrier is the least energy, above the lowest form of one isolated interstitial, at which the hops that were found join into one network in three directions. The energy to make the interstitial, its binding to other defects, and zero-point motion are left out.", "The supercell has 64 atoms and repeats every 11.2 Å, with the crystal's lattice held. The interstitial is neutral, since the crystal is a metal.", "The potential's own figures, the hops' lengths and the size corrections come from structures that the learned potential PET-MAD relaxed and DFT didn't. The potential was trained on r²SCAN.", "Each energy has its own size correction, for the strain between the defect and its periodic copies, which the potential finds in a cell of 256 atoms.", "The search follows a limited number of forms and hops, and can miss a lower path.", "Fixed settings of the search for hops, unless a run says otherwise: BFGS relaxes the defect's forms to 0.015 eV/Å or for 150 steps, whichever comes first. Each hop is first relaxed halfway along, in up to 5 of the roomiest ways past the atoms in between. Only hops that may bear on a barrier, and a few more, get a band, by one of those ways. Another way gets one only if its middle lies below that band's top, so a lower way can be missed. A band starts with 5 to 9 images between its ends, and has springs of 1 eV/Å² and the improved tangent. FIRE moves it to 0.3 eV/Å or for 25 steps, and then, with its top image climbing and looser limits for the others, to 0.04 eV/Å or for 80 steps. A band that passes a resting place is split there. A top image that hasn't settled is then moved on its own, by BFGS. A hop is given up if its ends relax to other places, if over 0.12 eV/Å is left on its top image, or if an atom jumps over 2.2 Å between images. In a larger cell BFGS relaxes each form and saddle to 0.01 eV/Å or for 110 steps, with a saddle kept from moving along its unstable mode, or along its band if none is found. It counts as lost there if its fastest atom's distance to one of its 4 nearest neighbours changes by over 0.3 Å. Any band still running 120 minutes into the search is stopped, and so is any relaxation at 180 minutes.", "Fixed settings of the denser bands in PET-MAD: up to 12 hops that still have no saddle, and may decide the easiest path or the barrier that was asked for, get such bands from two starts, and keep the lower. Those have 7 to 35 images between their ends, whatever number the run has set, and springs of 5 eV/Å². FIRE moves them whole for up to 250 steps, and only then do their top images climb, by BFGS. They are given up 220 minutes into the search, and in this potential the search's other two limits on time are 180 minutes longer than usual.", "Fixed settings of DFT's correction of a hop: it takes up to 10 quasi-Newton steps, which start from the potential's force constants and move no atom over 0.2 Å. They end once the next is predicted to change the energy by under 0.02 eV, or 0.06 after the last that is allowed, and that change is added. A saddle whose first forces reach 0.15 eV/Å (rms) is also tested by a step off it, if any step is left.", "The values leave out spin–orbit coupling."], "values": {"barrier_in_all_three_directions_eV": 0.95, "hops_calculated_in_DFT": [{"between": "form A and form A", "length_Å": 2.33, "saddle_above_the_lowest_form_eV": 0.56}, {"between": "form A and form A", "atoms_move_by_Å": [2.28, 1.57], "saddle_above_the_lowest_form_eV": 0.95}], "neighbours_of_the_atom_that_moves_farthest": {"at_the_limiting_saddle": "2 Ge at 2.30 to 2.45 Å and 3 Pt at 2.41 to 2.57 Å", "nearest_other_atom_there": "Ge at 2.94 Å", "nearest_Ge_when_it_is_on_its_lattice_site": "4 at 3.04 to 3.51 Å"}, "size_correction_in_the_barrier_eV": 0.15, "by_the_learned_potential_alone": {"barrier_in_all_three_directions_eV": 1.02, "energies_along_the_limiting_hop_without_size_correction_eV": [0.4, 0.59, 0.87, 0.77, 0.61, 0.49, 0.4], "limiting_hop_bows_by_Å": 0.1}}, "structure": {"cell": {"a": 5.777, "b": 3.712, "c": 6.125}, "sites": [["Pt", "4c", 0.003, 0.25, 0.1935], ["Ge", "4c", 0.3131, 0.25, 0.9129]], "relaxed_in": "r²SCAN", "starting_structure": "a measured one from the Crystallography Open Database"}, "ground_state": {"method": "r²SCAN", "program": "dft", "energy_above_hull_meV_per_atom": 0, "magnetic_order": "none"}, "notes_on_the_results": {"notes": ["As the potential relaxes it, without DFT, the interstitial can rest in several forms. The lowest turned up only along one of the paths, and is at (0.05, 0.14, 0.19), with 3 Ge at 2.39 to 2.77 Å and 3 Pt at 2.42 to 2.74 Å (1 atom of Pt has moved 2.0 Å). Form A, which is 0.50 eV higher, is at (0.04, 0.25, 0.89), with 2 Ge at 2.27 to 2.46 Å and 3 Pt at 2.36 to 2.44 Å. Form B, which is 1.14 eV higher, is at (0.18, 0.25, 0.57), with 4 Ge at 2.44 to 2.50 Å and 6 Pt at 2.55 to 2.96 Å.", "On the potential's interstitial and saddle, r²SCAN found forces of 0.12 eV/Å (rms). Relaxing them in r²SCAN moved atoms by up to 0.25 Å. That took 2 steps for the interstitial and 2 steps for the saddle.", "Of 13 candidate hops, the potential has a finished band for 11. With no correction for the cell's size, it has the limiting hop's top at 0.87 eV. The lowest hops that this calculation left to the potential are one from form B to form B, in which 2 atoms move together, by 2.16 and 2.01 Å, with its top at 1.23 eV; one from form B to form B, in which 2 atoms move, but not in step, by 2.25 and 2.15 Å, at 1.23 eV; one from form A to form B, in which 2 atoms move together, by 2.14 and 1.57 Å, at 1.24 eV. Those with no finished band include one from form B to form B, in which 2 atoms move, by 2.25 and 2.01 Å, whose roughly relaxed middle lies at 0.93 eV (though its saddle is probably over 1.14).", "The easiest path, which crosses the crystal along b, takes 0.52 eV without a size correction, by a calculation that rests partly on structures which only the potential relaxed.", "In the supercell the potential has 0.72 eV for the saddle that limits its own easiest path, and on the same structures, with no atom moved, a second potential, PET-OMat, has 0.65 eV."]}, "run_times": {"this_property": ["The learned potential PET-MAD, relaxations and nudged elastic bands for an interstitial's hops, then single points of the smaller cell in PET-OMat (65 atoms, at least 11 paths, minima and saddles relaxed again with 257 atoms): 99 min on 16 vCPUs (AMD EPYC).", "The learned potential PET-MAD, finite-difference Hessian to precondition DFT's steps, 3 runs (65 atoms): 51 to 52 s each on 4 vCPUs (AMD EPYC), summing to 2.6 min.", "r²SCAN single point, 2 runs (65 atoms, 72 k-points): 3.8 to 3.9 min each on 16 vCPUs (AMD EPYC).", "r²SCAN single point, 7 runs (65 atoms, 72 k-points): 1.9 to 3.3 min each on 16 vCPUs (AMD EPYC), summing to 18 min.", "Together these used 34 vCPU-hours."]}}